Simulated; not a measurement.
{"formula": "RuRh2Al3", "space_group": "P4/mmm", "property": "orbital make-up of the electronic states", "method": {"name": "r²SCAN, with Löwdin's projections of the states", "program": "our DFT code", "known_error": "In our tests on 61 crystals, our DFT code and VASP agreed within 0.05 eV on a centre and 1 point on a share nine times in ten, but another choice of orbitals often changes a share by 10 to 60% of itself, and typically moves a centre by 0.1 eV, or by 0.3 for an early metal's d and 0.7 for a metal's p."}, "notes": ["Our DFT code projects the states on free atoms' orbitals, made orthogonal by Löwdin's method, and our own script averages over energy, so counts and shares are approximate.", "A shell's centre is the mean energy of the middle 80% of its filled states, over all its element's atoms, and its marks are the means around their 10% and 90% points. Its count includes its share of the bonds, so a formally empty shell has one too.", "Energies are from the Fermi level, and states are counted down to −12 eV, or −17 for Al 3p. A shell may have gaps between its marks, so its centre is a mean and needn't be a level. Weight in a distant band can pull a mark far out, and the centre too.", "Densities of states are of both spins, and are converged to about 5%, except beside narrow peaks and in dips. Those at the Fermi level are averaged over about 0.1 eV, so beside a steep edge they take in its tail.", "The rest of the states lies in shells that aren't named, such as most elements' outer s, or in no orbital, as between the atoms. Most metals' empty p shells aren't projected on, so their neighbours' counts and shares take in part of that weight."], "values": {"filled_shells": {"Ru 4d": {"electrons_per_atom": 7.7, "centre_eV": -2.22, "lower_mark_eV": -5.0, "upper_mark_eV": -0.6}, "Rh 4d": {"electrons_per_atom": 8.5, "centre_eV": -3.04, "lower_mark_eV": -5.4, "upper_mark_eV": -1.4}, "Al 3p": {"electrons_per_atom": 2.0, "centre_eV": -4.16, "lower_mark_eV": -7.5, "upper_mark_eV": -1.2}}, "states_at_the_fermi_level_per_eV_per_atom": 0.26, "mean_states_per_eV_per_atom_in_ranges_from_the_fermi_level": {"−1.5 to 0 eV": 0.65, "−0.3 to 0 eV": 0.28, "0 to 0.3 eV": 0.2, "0 to 1.5 eV": 0.26}, "shares_at_the_fermi_level_percent": {"Ru 4d": 37, "Rh 4d": 35, "Al 3p": 20, "the rest": 8}, "states_at_the_fermi_level_per_eV_per_atom_of_its_element": {"Ru 4d": 0.58, "Rh 4d": 0.28, "Al 3p": 0.1}}, "structure": {"cell": {"a": 2.981, "c": 8.915}, "sites": [["Ru", "1a", 0, 0, 0], ["Rh", "2g", 0, 0, 0.3346], ["Al", "1d", 0.5, 0.5, 0.5], ["Al", "2h", 0.5, 0.5, 0.1605]], "relaxed_in": "r²SCAN", "starting_structure": "a calculated one from the Alexandria database"}, "ground_state": {"method": "r²SCAN", "program": "our DFT code", "energy_above_hull_meV_per_atom": 11, "magnetic_order": "none"}, "notes_on_the_results": {"notes": ["Within 1.5 eV of the Fermi level the density of states, per eV and atom and averaged over about 0.1 eV, is highest (1.07) at −1.40 eV. Within 1.5 eV of the Fermi level it is lowest (0.15) at +0.30 eV."]}, "run_times": {"this_property": ["Our DFT code, r²SCAN single point with density of states (6 atoms, 576 k-points, 3,872-point k-mesh for the density of states): 22 s on 4 vCPUs (AMD EPYC)."]}}